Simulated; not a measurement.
{"formula": "MgV2O2F6", "space_group": "C2", "property": "refractive index and optical absorption", "method": {"name": "r²SCAN+U by independent particles, moved to HSE06's gap, without excitons, local fields, phonons or spin–orbit coupling", "program": "dft", "known_error": "We have no test on magnets, and in our tests on 54 other crystals with direct gaps over 1.2 eV, it missed the refractive index measured below the gap by 3% on average."}, "notes": ["The onsets share the error of HSE06's gap. In our tests on seven magnetic oxides of Ti or V, HSE06's gap was 0.9 to 2.2 eV wider than the measured one.", "Coordinates of k are in the reciprocal axes of the conventional cell.", "The remaining notes are on the crystal's structure and ground state.", "In our tests on five chlorides and bromides, the gap in r²SCAN with a U was up to 1.5 eV too narrow. We have tested no fluoride, whose gap may be several eV too narrow.", "r²SCAN+U can choose the wrong magnetic order, or give one to a crystal that really has none.", "A U can give moments to a compound with one d electron that really has none, as it does the metal SrVO₃, and VO₂, whose ions really pair."], "caution": "Some of these results are doubtful; see the notes after them.", "structure": {"cell": {"a": 13.388, "b": 4.59, "c": 4.718, "beta": 106.05}, "sites": [["Mg", "2a", 0, 0, 0], ["V", "4c", 0.196, 0.4892, 0.2331], ["O", "4c", 0.2049, 0.2578, 0.5045], ["F", "4c", 0.0852, 0.7399, 0.273], ["F", "4c", 0.0919, 0.2909, 0.9334], ["F", "4c", 0.2015, 0.7887, 0.9177]], "relaxed_in": "r²SCAN+U (U = 1 eV on V)", "starting_structure": "a calculated one from the Materials Project"}, "values": {"refractive_index_at_long_wavelengths": 1.73, "electronic_permittivity": 3.02, "refractive_index_at_589_nm": 1.79, "refractive_index_at_589_nm_by_polarisation": {"along a": 1.57, "perpendicular to the ab plane": 1.9, "along b": 1.91}, "birefringence_at_long_wavelengths": 0.277, "birefringence_at_589_nm": 0.339, "abbe_number": 15, "onset_of_direct_absorption_at_1_per_μm_eV": 3.27, "onset_above_band_gap_eV": 0.02, "onset_of_direct_absorption_at_10_per_μm_eV": 3.77, "direct_absorption_at_589_nm_per_μm": 0, "efficiency_of_an_ideal_solar_cell_0.5_μm_thick_by_direct_absorption_percent": 2.4}, "ground_state": {"method": "r²SCAN+U", "program": "dft", "energy_above_hull_meV_per_atom": 90, "magnetic_order": "ferromagnetic", "kind_of_order_is_decided_in_this_method": false}, "notes_on_the_results": {"notes": ["Every transition is moved up by 1.66 eV, which makes the least direct gap 3.27 eV, as in HSE06. That is also its band gap, to within 0.02 eV.", "The transition across r²SCAN+U's least direct gap, at the zone-boundary point k = (1, 0, 0), is weak: its Kane energy 2|p|²/m is 0.10 eV, as a mean over polarisations. No transition at that point up to 3.0 eV higher has a mean Kane energy of 1 eV.", "Some polarisation reaches 1 per μm at 3.27 eV, and at 3.75 eV all of them do, a spread of 0.48 eV. The first polarisation lies along b and the last at 3° from a, 90° apart.", "Up to 10 eV, the mean ε₂, smoothed by 0.1 eV, has peaks of 2.2 at 3.9 eV, 2.8 at 6.4 eV, 3.1 at 7.3 eV and 3.0 at 9.2 eV.", "The mean indices, the absorption, its onsets and the efficiency are from n and k averaged over the three principal polarisations, whose permittivities are the eigenvalues of the complex tensor. The electronic permittivity is the mean of those eigenvalues in the static limit, and so needn't be the mean index squared.", "The shift exceeds the gap that it corrects, so the strength of the absorption near the edge is uncertain. Where that absorption is strong, the index is uncertain too, even at long wavelengths. In a magnet one shift for all transitions is crude, and those within an ion's own shell, which colour many such crystals, are missing.", "The remaining notes are on the crystal's structure and ground state.", "Another structure of this formula, one from the Materials Project in space group P1, lies 28 meV per atom below the crystal.", "The magnetic order is undecided, since the lowest states are too close to rank with confidence."]}, "run_times": {"this_property": ["HSE06 single point with band energies (11 atoms, 60 k-points, bands at 5 k-points, spin-polarised): 25 s on 16 vCPUs (AMD EPYC).", "r²SCAN+U single point with independent-particle optics (11 atoms, 288 k-points, 144-point k-mesh for the optics, 88 bands, k·p interpolation between the k-points, spin-polarised): 37 s on 16 vCPUs (AMD EPYC).", "r²SCAN+U single point with independent-particle optics (11 atoms, 288 k-points, 1 k-point for the optics, 26 empty bands, spin-polarised): 37 s on 16 vCPUs (AMD EPYC).", "Together these used 26 vCPU-minutes."]}}